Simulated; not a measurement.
{"material": "anatase TiO₂ with 1 Nd for Ti and 1 interstitial H in 8 formula units, in the lowest arrangement found, stress-free", "wanted": "its permittivity, soft modes and gap, as a capacitor's dielectric", "series": ["anatase TiO₂ with 1 M for Ti and 1 interstitial H in 8 formula units, in the lowest arrangement found, stress-free: M changes", "anatase TiO₂ with n times 1 Nd for Ti and 1 interstitial H, in the lowest arrangement found, stress-free: the share changes", "anatase TiO₂ with 1 Nd for Ti in 8 formula units, made neutral, in the lowest arrangement found, stress-free: what makes it neutral changes"], "method": "Plane-wave PAW DFT in VASP 6.6.1 (a patched build, r10), at 0 K and without spin, in a neutral periodic cell, Ti₇NdHO₁₆. It has a cutoff of 600 eV, mostly the GW potentials, a correction for Pulay stress, and 8 k-points, moved a quarter of a step off Γ. The 4f shell of Nd is held in the core. The learned potential PET-MAD relaxed all 6 distinct arrangements of the added and missing atoms. It then searched for distortions from 190 shaken starts, and PBEsol relaxed its lowest 2 minima and went on from the lowest. The arrangements had two searches, of which the second and longer favoured symmetric ones, and replaced the first only if PBEsol put it 3 meV per formula unit lower. Each functional relaxed the atoms and the lattice itself, and went on downhill wherever a vibration at Γ was unstable, alone or with a strain, whose stiffness was taken from the learned potential. So only distortions with this cell's period were tried. Force constants are by central differences: along all 72 directions in PBEsol, and along the soft and polar ones (17 in r²SCAN+rVV10 and 18 in the LDA) in the others, with PBEsol's between the rest. Optical permittivities and Born charges are by perturbation theory, which VASP doesn't have for meta-GGAs. So each permittivity that is labelled r²SCAN+rVV10 has that functional's structure and forces, but PBEsol's optical part and Born charges on that structure. For fields of 1 MV/cm, the atoms are relaxed at fixed strain under the field's forces on their zero-field Born charges, with the symmetry that the field leaves. Gaps are on a finer mesh through Γ. A hybrid's is for the r²SCAN+rVV10 structure, as PBEsol's gap there plus the hybrid's change from it on a coarse mesh. The dielectric-dependent hybrid is PBE0 with its share of exact exchange set to 1 over PBEsol's mean optical permittivity there.", "definitions": "Permittivities are relative and at fixed strain, for one domain with classical ions at 0 K, and have no part from moving walls, hopping defects or carriers. a, b and c are the conventional axes of the ideal anatase structure, as this cell deforms them. Where it shears them, values along a, b and c are along the three perpendicular directions that lie nearest to them. A mean is a third of the trace. A numerical range is for every force constant being 0.1 eV/Å² stiffer or softer, and a permittivity is given as over a value where a direction that carries a dipole is too flat to resolve. The permittivity between two fields is the change in electric displacement over the change in field, each applied to the relaxed cell. An axis's soft mode is the lowest transverse vibration that gives at least a tenth of the ions' permittivity along it, or else the one that gives most. Where several give about a tenth, a slight change in the forces can change which that is. A negative frequency is an imaginary one. A polar distortion is one that allows a polarisation which the ions on their ideal sites wouldn't, and may be only a dopant's off-centring. Shifts are from the nearest ideal sites, less the anions' mean shift. Their polarisation has no part from the electrons, and includes that of the atoms that move around a dopant or vacancy, which isn't ferroelectricity. Space groups hold within 0.012 Å, and coordinations are Hoppe's effective ones. A cell's framework is the bonds of the cations on Ti's sites, up to 1.3 times each one's mean length. The cell counts as its phase while it keeps most of the ideal framework's bonds, gains few others, and keeps roughly its shape, so it may be tilted, distorted, or rebuilt around a dopant.", "known_errors": ["Against measurements, where the first method is judged by marks that were set beforehand. In these checks alone, a cell with any polar distortion counts as having a 1/ε of 0, since none of the measured crystals is ferroelectric.", "1/ε of rutile, anatase, SnO₂ and GeO₂ at room temperature, in r²SCAN+rVV10, PBEsol and the LDA: 7 values are off by a mean 27%, 31% and 21%, or with signs −23%, −31% and −19% (mark 20%). That misses.", "1/ε of rutile, titanates and BaZrO₃ under 50 K, in r²SCAN+rVV10, PBEsol and the LDA: 6 values are off by a mean 32%, 49% and 31%, or with signs −27%, −49% and −2.7% (mark 20%). That misses.", "1/ε between undoped oxides or their axes, in r²SCAN+rVV10, PBEsol and the LDA: 20 changes are off by 23%, 24% and 26% of their mean size (mark 50%); the sign is right in 20, 20 and 20 of 20 (mark 80%). That passes. Scored again afterwards, with each polar cell's own permittivity: 20 changes are off by 24%, 26% and 26% of their mean size; the sign is right in 20, 19 and 20 of 20.", "1/ε with doping or alloying, in rutile, perovskites and MgO, where Al in rutile has only a sign, in r²SCAN+rVV10, PBEsol and the LDA: 7 changes are off by 132%, 122% and 136% of their mean size (mark 50%); the sign is right in 8, 5 and 7 of 10 (mark 80%). That misses. Scored again afterwards, with each polar cell's own permittivity: 7 changes are off by 62%, 72% and 63% of their mean size; the sign is right in 8, 6 and 7 of 10.", "SrTiO₃'s permittivity between ±1 MV/cm at room temperature, from a fit that is probably extrapolated, and which of two directions in rutile a field lowers more, in r²SCAN+rVV10, PBEsol and the LDA: 1 value is off by 39%, 54% and 17%, or with signs 39%, 54% and 17% (mark 30%); the sign is right in 1, 1 and 1 of 1 (mark 100%). That misses.", "Undoped oxides' soft modes at room temperature, in r²SCAN+rVV10, PBEsol and the LDA: 11 values are off by a mean 17%, 27% and 15%, or with signs −14%, −27% and −9% (mark 15%). That misses.", "Undoped oxides' lattice constants at room temperature, in r²SCAN+rVV10, PBEsol and the LDA: 12 values are off by a mean 0.2%, 0.3% and 1.2%, or with signs −0.2%, −0.3% and −1.2% (mark 0.5%). That passes.", "Undoped oxides' optical permittivity, which for the first method is PBEsol's on its structure, in r²SCAN+rVV10, PBEsol and the LDA: 7 values are off by a mean 15%, 16% and 15%, or with signs 15%, 16% and 15% (mark 10%). That misses.", "Undoped oxides' gaps, mostly optical ones, in HSE06, the dielectric-dependent hybrid, r²SCAN+rVV10, PBEsol and the LDA: 18 values are off by a mean 8%, 6%, 29%, 42% and 40%, or with signs −2.6%, 3.0%, −29%, −42% and −40% (mark 10%); 11 changes are off by 38%, 20%, 38%, 48% and 43% of their mean size (mark 50%); the sign is right in 10, 11, 10, 9 and 10 of 11 (mark 80%). That passes.", "A ferroelectric cell's permittivity is that of one frozen domain. So a dopant or strain that makes it more polar can lower it here, and yet raise it at room temperature, by bringing the Curie point nearer. No such permittivity has a check against measurements.", "A finer k-mesh moved a soft mode's force constant by up to 0.1 eV/Å² in rutile, anatase and SrTiO₃, which is about 3% of a permittivity of 100, and 30% of one of 1,000. Equivalent axes can differ by as much. Four cases were repeated whole on finer meshes, which moved their gaps by under 1%.", "In the first 63 repeats in Quantum ESPRESSO, with other potentials, PBEsol's 1/ε differed by a median 3%. Soft crystals differed more: KTaO₃'s permittivity was about 330 here and 2,500 there, and BaO's 109 and 75.", "A doped cell is one arrangement, and not an average over them. So the arrangement, and the cell's shape, can decide the sign of a change, and of a trend with the share.", "The learned potential slightly favours polar forms. Of the first 135 cells that were searched again from another seed, two ended lower, by 1 and 4 meV per formula unit. "], "doubts": ["Some of these results are doubtful; see the notes after them."], "static_permittivity_along_a_b_c": {"r²SCAN+rVV10": [33.1, 50.6, 25.3], "PBEsol": [36.6, 63.3, 26.6], "LDA": [30.3, 37.4, 24.3]}, "mean_static_permittivity": {"r²SCAN+rVV10": 36.3, "PBEsol": 42.2, "LDA": 30.7}, "principal_static_permittivities": {"r²SCAN+rVV10": [24.4, 33.9, 50.7], "PBEsol": [25.9, 37.1, 63.5], "LDA": [23.3, 31.1, 37.6]}, "optical_permittivity_along_a_b_c": {"PBEsol on the r²SCAN+rVV10 structure": [5.88, 6.25, 5.68], "PBEsol": [5.88, 6.25, 5.68], "LDA": [5.93, 6.32, 5.73]}, "along b (the most polarisable axis in PBEsol)": {"static_permittivity's_numerical_range": {"r²SCAN+rVV10": [49.1, 52.4], "PBEsol": [60.5, 66.9], "LDA": [36.8, 38.1]}, "permittivity_between_fields_of_±1_MV_per_cm": {"r²SCAN+rVV10": 49.0, "PBEsol": 56.9, "LDA": 37.2}, "polarisation_gained_in_each_field_uC_per_cm2": {"r²SCAN+rVV10": [4.19, 4.3], "PBEsol": [4.86, 5.03], "LDA": [3.22, 3.2]}, "energy_stored_in_each_field_J_per_cm3": {"r²SCAN+rVV10": [2.05, 2.11], "PBEsol": [2.28, 2.38], "LDA": [1.61, 1.58]}}, "soft_mode_along_a_b_c_per_cm": {"r²SCAN+rVV10": [272, 102, 260], "PBEsol": [260, 87, 254], "LDA": [266, 131, 262]}, "its_share_of_the_ions'_permittivity": {"r²SCAN+rVV10": [0.32, 0.39, 0.2], "PBEsol": [0.31, 0.5, 0.16], "LDA": [0.16, 0.2, 0.13]}, "the_cell's_lowest_and_highest_optical_vibration_per_cm": {"PBEsol": [59, 3296]}, "gap_eV": {"r²SCAN+rVV10": 2.83, "PBEsol": 2.37, "LDA": 2.45, "HSE06": 4.01, "dielectric-dependent hybrid": 3.98}, "dielectric-dependent_hybrid's_share_of_exact_exchange": 0.168, "space_group": {"r²SCAN+rVV10": "P1, with a polar distortion", "PBEsol": "P1, with a polar distortion", "LDA": "P1, with a polar distortion"}, "a_b_c_A": {"r²SCAN+rVV10": [3.748, 3.747, 10.395], "PBEsol": [3.75, 3.755, 10.362], "LDA": [3.707, 3.705, 10.317]}, "angles_deg": {"r²SCAN+rVV10": [89.9, 92.0, 90.1], "PBEsol": [90.2, 91.7, 90.1], "LDA": [90.0, 92.0, 90.1]}, "volume_per_formula_unit_A3": {"r²SCAN+rVV10": 36.47, "PBEsol": 36.46, "LDA": 35.41}, "mean_polar_shift_of_Ti_along_a_b_c_A": {"r²SCAN+rVV10": [-0.031, -0.039, 0.053], "PBEsol": [-0.028, -0.039, 0.051], "LDA": [-0.031, -0.036, 0.056]}, "polarisation_of_the_ions'_shifts_by_formal_charges_uC_per_cm2": {"r²SCAN+rVV10": 6.5, "PBEsol": 6.4, "LDA": 7.0}, "what_explains_them_in_r²SCAN+rVV10": {"by_element": {"Ti": {"mean_bond_A": 1.94, "shortest_bond_A": 1.829, "coordination": 5.7, "largest_shift_A": 0.33, "mean_PBEsol_born_charge_along_a_b_c_e": [5.83, 6.17, 5.39]}, "Nd": {"mean_bond_A": 2.318, "shortest_bond_A": 2.221, "coordination": 5.7, "largest_shift_A": 0.14, "mean_PBEsol_born_charge_along_a_b_c_e": [3.76, 4.26, 4.42]}, "O": {"largest_shift_A": 0.93, "mean_PBEsol_born_charge_along_a_b_c_e": [-2.8, -3.03, -2.66]}, "H": {"mean_bond_A": 0.976, "shortest_bond_A": 0.976, "coordination": 1.0, "largest_shift_A": 0.77, "mean_PBEsol_born_charge_along_a_b_c_e": [0.3, 0.95, 0.37]}}, "framework's_bonds": {"ideal": 48, "lost": 1, "new": 0}, "valence_edge": {"over_the_mean_potential_at_the_oxygen_cores_eV": 122.28, "elements'_shares": {"O": 0.97}}, "conduction_edge": {"over_the_mean_potential_at_the_oxygen_cores_eV": 125.11, "elements'_shares": {"Ti": 0.96}}}, "changes": {"from": "anatase TiO₂, stress-free", "1000 over the mean static permittivity": {"r²SCAN+rVV10": 6.5, "PBEsol": 4.4, "LDA": 10.2, "methods_agree_on_the_sign": "yes"}, "the permittivity between fields of ±1 MV/cm along the most polarisable axis": {"r²SCAN+rVV10": -8.3, "PBEsol": -5.7, "LDA": -15.9, "methods_agree_on_the_sign": "yes"}, "the gap, in eV": {"r²SCAN+rVV10": 0.28, "PBEsol": 0.23, "LDA": 0.34, "HSE06": 0.32, "dielectric-dependent hybrid": 0.48, "methods_agree_on_the_sign": "yes"}}, "r²SCAN+rVV10_structure": {"cell_A": [[3.745, 3.744, -0.065], [3.75, -3.75, -0.074], [0.177, -0.014, -10.394]], "fractional_positions": {"Ti": "0.9892 0.5010 0.4987; 0.4894 0.9900 0.4982; 0.2395 0.2659 0.2693; 0.2290 0.7363 0.7325; 0.7274 0.2379 0.7302; 0.7430 0.7692 0.2620; 0.5113 0.5188 0.9688", "Nd": "0.0137 0.0227 0.9989", "O": "0.0473 0.5456 0.2997; 0.9657 0.4982 0.6836; 0.9606 0.9716 0.7688; 0.4615 0.9582 0.2999; 0.3099 0.3199 0.0747; 0.2176 0.2252 0.4554; 0.4833 0.9803 0.6838; 0.9629 0.0528 0.2255; 0.2608 0.7188 0.5413; 0.3241 0.7950 0.9124; 0.4320 0.4418 0.7824; 0.7206 0.2594 0.5365; 0.7129 0.7223 0.0783; 0.7636 0.7705 0.4548; 0.7866 0.3321 0.9116; 0.5747 0.4318 0.2794", "H": "0.7034 0.3049 0.2614"}}, "notes_on_the_results": {"doubts": ["In r²SCAN+rVV10, PBEsol and the LDA the cell is polar, so its permittivity may be a frozen ferroelectric's, and far from that at room temperature."]}, "run_times": ["a search with the learned potential PET-MAD (25 atoms): 228 s on 16 vCPUs (AMD EPYC).", "a search with the learned potential PET-MAD (25 atoms): 220 s on 32 vCPUs (AMD EPYC).", "PBEsol relaxation in VASP, 3 runs (25 atoms): 200 to 451 s each on 16 vCPUs (AMD EPYC, Intel Xeon).", "PBEsol forces on displaced atoms in VASP, 6 runs (25 atoms): 893 to 1,513 s each on 16 vCPUs (AMD EPYC, Intel Xeon).", "r²SCAN+rVV10 relaxation in VASP (25 atoms): 1,022 s on 16 vCPUs (AMD EPYC).", "PBEsol permittivity and Born charges by perturbation theory in VASP, 2 runs (25 atoms): 639 to 657 s each on 16 vCPUs (AMD EPYC).", "r²SCAN+rVV10 forces on displaced atoms in VASP, 5 runs (25 atoms): 770 to 1,047 s each on 16 vCPUs (AMD EPYC, Intel Xeon).", "r²SCAN+rVV10 relaxation under constant forces in VASP, 2 runs (25 atoms): 928 to 1,093 s each on 16 vCPUs (AMD EPYC, Intel Xeon).", "r²SCAN+rVV10 levels on a fine mesh in VASP (25 atoms): 447 s on 16 vCPUs (AMD EPYC).", "PBEsol relaxation under constant forces in VASP, 2 runs (25 atoms): 199 to 296 s each on 16 vCPUs (AMD EPYC).", "PBEsol levels on a fine mesh in VASP, 2 runs (25 atoms): 205 to 432 s each on 16 vCPUs (AMD EPYC, Intel Xeon).", "LDA relaxation in VASP (25 atoms): 330 s on 16 vCPUs (AMD EPYC).", "LDA forces on displaced atoms in VASP, 3 runs (25 atoms): 185 to 716 s each on 16 vCPUs (AMD EPYC, Intel Xeon).", "LDA permittivity and Born charges by perturbation theory in VASP (25 atoms): 538 s on 16 vCPUs (AMD EPYC).", "LDA relaxation under constant forces in VASP, 2 runs (25 atoms): 117 to 201 s each on 16 vCPUs (AMD EPYC, Intel Xeon).", "LDA levels on a fine mesh in VASP (25 atoms): 204 s on 16 vCPUs (Intel Xeon).", "HSE06 single point in VASP (25 atoms): 630 s on 32 vCPUs (Intel Xeon).", "dielectric-dependent hybrid single point in VASP (25 atoms): 608 s on 32 vCPUs (AMD EPYC)."]}